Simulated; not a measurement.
{"formula": "Zr2N2Te", "space_group": "Immm", "property": "elastic stiffness", "method": {"name": "r²SCAN, from the stresses under strains of about 1% with the atoms relaxed, at 0 K", "program": "dft", "known_error": "In our tests of r²SCAN on semiconductors and insulators without moments, the bulk modulus was typically 6% from the measured one (167 crystals), and the shear modulus 4%, mostly too high (57)."}, "notes": ["The constants are the independent ones, in Voigt's notation, with x along a and y in the plane of a and b.", "The first three moduli are a polycrystal's, as Hill's means of Reuss's and Voigt's bounds, and they give the sound speeds and the Debye temperature. The hydrostatic bulk modulus is a single crystal's, in the limit of zero pressure. The minimum conductivity is Cahill's estimate of what vibrations alone would carry in the same solid fully disordered, at high temperature, and isn't the crystal's.", "An elastically stable crystal can still have unstable vibrations.", "The values leave out spin–orbit coupling."], "caution": "Some of these results are doubtful; see the notes after them.", "values": {"bulk_modulus_GPa": 117, "shear_modulus_GPa": 51.2, "young_modulus_GPa": 134, "poisson_ratio": 0.31, "elastically_stable": true, "elastic_constants_GPa": {"C11": 228, "C12": 86.6, "C13": 70.7, "C22": 213, "C23": 66.0, "C33": 175, "C44": 14.9, "C55": 59.6, "C66": 106}, "density_g_per_cm3": 5.71, "hydrostatic_bulk_modulus_GPa": 116, "bulk_modulus_bounds_GPa": [116, 118], "shear_modulus_bounds_GPa": [40.3, 62.2], "universal_anisotropy_index": 2.7, "bulk_over_shear_modulus": 2.28, "young_moduli_along_x_y_z_GPa": [180, 170, 144], "linear_compressibilities_along_x_y_z_per_TPa": [2.2, 2.61, 3.85], "longitudinal_sound_speed_km_per_s": 5.69, "transverse_sound_speed_km_per_s": 3.0, "mean_sound_speed_km_per_s": 3.35, "debye_temperature_K": 369, "minimum_lattice_thermal_conductivity_W_per_m_K": 0.89}, "structure": {"cell": {"a": 3.742, "b": 4.121, "c": 12.75}, "sites": [["Zr", "4i", 0, 0, 0.1831], ["N", "4j", 0.5, 0, 0.2679], ["Te", "2b", 0, 0.5, 0.5]], "relaxed_in": "r²SCAN", "starting_structure": "a calculated one from the Alexandria database"}, "ground_state": {"method": "r²SCAN", "program": "dft", "energy_above_hull_meV_per_atom": 18, "magnetic_order": "none"}, "notes_on_the_results": {"notes": ["The crystal is so anisotropic that its polycrystal's shear modulus, and what follows from that, is only a rough guide.", "The remaining notes are on the crystal's structure and ground state.", "The crystal lies 18 meV per atom above another structure of this formula, one built by analogy with a form of Zr₂N₂Se, in space group P6_3/mmc.", "Without spin–orbit coupling, a narrow gap in r²SCAN of a compound of Sb, Te, Hg or Tl can be too wide as well as too narrow."]}, "run_times": {"this_property": ["r²SCAN relaxation in a fixed cell for the elastic constants, 6 runs (5 atoms, 576 k-points): from 13 s (5 steps) to 19 s (4 steps) on 16 vCPUs (Intel Xeon), summing to 99 s."]}}